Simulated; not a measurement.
{"material": "amorphous SiO₂/largely crystalline HfO₂ with an oxide layer of 50% Sn and 50% Ti, at 10.9×10¹⁴ cations/cm²", "family": "thinner and thicker dipole layers between amorphous silica and largely crystalline hafnia", "design": {"dopant": "Ti", "codopant": "Sn", "share": 50, "cations": 12}, "added_cations_1e14_per_cm2": {"Sn": 5.44, "Ti": 5.44}, "method": "Learned potentials made this structure. NEP89 quenched the two films, and PET-MAD relaxed them, and then, with every mass set to 25 u, melted the middle of the stack at 5000 K, held it at 3200 K for 4.5 ps, cooled it to 1400 K in 9 ps and then to 100 K, and relaxed it. r²SCAN at 500 eV (PAW, Γ point, dipole correction) then relaxed it for up to 12 steps, towards 0.12 eV/Å. Atoms tagged 0 stayed where the potentials put them, and those tagged 2 moved as one body. The undoped stacks' and crystalline oxides' values were calculated beforehand in the DFT code, with the same PAW files. A threshold shift is the vacuum step of a blank, which is the same stack with a layer of HfO₂, less this stack's. The blank's layer has as many cations as this one. What HSE06 adds to the blank is taken from a blank with eight. No cell was tested for whether bonds still join the silica to the hafnia.", "check_against_measurements": "At this dose the method failed its check. With La, Al and Y, mean shifts from the blank were 0.37 V off, where predicting no shift gives 0.29, though the three came out in the measured order. From the stack with no layer, which wasn't the check's zero, they were 0.20 V off. The measured values were interpolated or scaled from other doses, and the other elements and quantities are unchecked at this one. No measured shift was compared for Sn. Measured with Ti alone, in other stacks: about +0.25 V for 1 nm of its oxide (Maeng et al., Applied Physics Letters 96, 082905, 2010).", "limits": "There is no silicon channel, gate metal or fixed charge, and the layer was put at the interface by hand. The potentials have no explicit long-range electrostatics. PET-MAD's energies favour large dipoles more than r²SCAN's do, so it probably exaggerates differences between layers. The slab's free faces can set its gap. The melt's height is fixed by an assumed volume for each oxide, which the added thickness mostly repeats.", "note": "This is one small glass. Its step scatters from glass to glass by 0.6 to 1.2 V, depending on the layer, so only the mean of many is a prediction. A state's shares are as the DFT code divides it among the atoms, and another division would give other shares.", "zero_of_the_shifts": "The blank only adds HfO₂ to HfO₂, which should shift nothing, yet its vacuum step lies 0.41 ± 0.05 V from that of the stack with no layer, for an unknown cause. So the zero of these shifts is unsure by about that much, and those from the blank were mostly more negative than the measured ones. This layer's mean shift is negative from the blank and positive from the stack with no layer, so the calculation doesn't show which way it moves a threshold.", "threshold_shift_of_all_cells_V": {"mean": -0.137, "standard_error": 0.065, "cells": 120, "mean_from_the_stack_with_no_layer": 0.294}, "r2SCAN": {"vacuum_step_hafnia_less_silica_eV": -1.893, "slab_gap_eV": 2.532, "highest_filled_state_shares": {"O": 0.95, "Si": 0.0, "Hf": 0.04, "Ti": 0.0, "Sn": 0.01}, "lowest_empty_state_shares": {"O": 0.22, "Si": 0.0, "Hf": 0.02, "Ti": 0.69, "Sn": 0.07}, "threshold_shift_V": 1.149, "largest_force_left_eV_per_angstrom": 0.689, "dopants": {"Sn": {"effective_coordination_number": 5.42, "oxygen_bond_angstrom": 2.041, "share_of_its_oxygens_on_Si": 0.26, "share_of_its_oxygens_on_Hf": 0.68}, "Ti": {"effective_coordination_number": 4.47, "oxygen_bond_angstrom": 1.89, "share_of_its_oxygens_on_Si": 0.17, "share_of_its_oxygens_on_Hf": 0.66}}, "Si_O_Si_bridges": 42, "oxygens_on_one_Si": 12, "O_O_bonds": 0}, "structure_from_the_learned_potentials": {"cell_angstrom": [10.5, 10.5, 30.0], "elements": "O O O Si O Si O Si O O O Si Si O Si O Si O O Si O O O Si Si O O O Si Si O Si O Si O Si O Si O Si O O Si O Si O O O O Si O O O O O O O O O O Si O Si O Si O O O O O Si O Hf Hf O Hf O O O O O O Hf O Hf Hf O Hf O Hf O O O O O Hf Hf Hf O O Hf O Hf O O O O Hf Hf O O O Hf O O O Hf O O Hf O O O Hf O O O O O O Hf O Hf O O O Hf O O Hf O O Hf O O O Ti O O O O Ti Ti Ti Ti O O O O Sn O O Sn O O Sn Ti O O O Sn O O O O Sn O O Sn O", "tags": "111010011010001111101001000000111001010101100100101101010011110010001110222112122122121111221112111212121121212122121122212221212111212212121221111111111111111111111111111111111111", "positions_angstrom": [[2.941, 5.667, 9.825], [4.177, 3.321, 11.125], [4.618, 0.842, 9.76], [3.048, 6.274, 8.304], [5.821, 5.521, 9.612], [3.704, 4.766, 5.839], [3.866, 1.414, 7.35], [5.14, 2.033, 10.803], [10.077, 9.831, 9.834], [5.513, 8.206, 5.224], [6.583, 4.628, 12.092], [8.765, 9.824, 6.157], [5.03, 0.634, 8.166], [2.208, 0.648, 5.401], [2.004, 9.211, 11.647], [5.55, 1.289, 12.193], [5.597, 6.996, 8.901], [6.356, 9.444, 12.548], [8.641, 1.532, 9.612], [8.962, 6.721, 6.348], [1.422, 0.074, 12.392], [8.94, 5.704, 7.628], [10.147, 10.12, 5.313], [1.652, 1.053, 13.678], [7.987, 1.631, 8.144], [7.657, 6.452, 5.378], [0.04, 3.918, 8.785], [5.44, 9.821, 7.275], [5.764, 9.775, 5.668], [8.961, 4.293, 8.425], [1.186, 7.878, 12.12], [6.856, 8.611, 11.219], [0.865, 1.306, 8.887], [3.611, 1.467, 5.749], [2.461, 5.691, 5.236], [6.707, 4.027, 13.627], [8.666, 0.412, 7.347], [0.696, 3.656, 12.349], [1.766, 6.825, 7.483], [0.929, 10.201, 9.008], [6.324, 6.992, 7.422], [8.213, 4.573, 9.834], [2.944, 4.227, 10.587], [6.371, 1.542, 8.217], [6.106, 6.777, 5.816], [8.776, 0.632, 12.018], [8.414, 3.063, 7.495], [5.112, 5.533, 5.413], [2.018, 9.515, 10.012], [1.471, 6.856, 5.874], [5.88, 8.031, 10.088], [7.635, 9.658, 10.277], [4.819, 0.511, 5.073], [2.062, 4.462, 11.926], [8.879, 8.308, 6.753], [0.896, 8.571, 15.827], [3.632, 4.993, 7.46], [3.628, 3.132, 5.427], [3.556, 9.064, 12.106], [0.22, 2.76, 11.079], [8.859, 0.177, 10.467], [7.636, 7.368, 11.908], [1.202, 9.896, 5.819], [1.726, 8.403, 5.34], [6.729, 4.453, 10.477], [1.096, 9.805, 7.424], [4.09, 7.516, 8.503], [7.354, 10.024, 5.34], [10.24, 4.902, 12.742], [2.33, 3.194, 9.526], [0.798, 2.746, 9.564], [10.402, 6.494, 5.606], [4.156, 9.413, 24.493], [9.412, 9.408, 24.506], [5.302, 0.66, 24.927], [3.107, 9.232, 20.768], [2.381, 4.863, 17.021], [0.376, 2.408, 23.109], [5.31, 5.821, 16.88], [5.628, 5.912, 23.108], [5.298, 4.163, 24.923], [4.134, 7.414, 20.365], [4.152, 5.91, 24.493], [8.158, 2.408, 22.922], [5.798, 7.962, 19.32], [1.493, 0.66, 23.391], [3.89, 9.348, 15.258], [6.909, 9.829, 16.321], [10.358, 7.032, 17.762], [7.968, 5.779, 20.749], [0.379, 9.41, 23.11], [8.153, 5.912, 22.922], [1.968, 0.628, 21.108], [6.883, 4.117, 21.369], [7.12, 2.396, 19.079], [1.488, 7.659, 23.387], [4.552, 1.728, 15.881], [3.075, 2.686, 20.682], [10.144, 9.648, 20.149], [2.862, 0.665, 24.866], [8.842, 2.56, 17.705], [0.055, 7.654, 24.921], [2.888, 5.788, 20.726], [5.298, 7.66, 24.924], [3.29, 1.095, 13.953], [4.744, 1.676, 20.22], [8.116, 0.66, 24.884], [2.308, 9.675, 16.722], [4.153, 2.41, 24.495], [7.691, 4.135, 17.192], [2.901, 5.907, 22.904], [1.713, 7.76, 21.298], [1.489, 4.158, 23.388], [2.907, 9.421, 22.906], [1.0, 0.432, 15.028], [5.633, 9.413, 23.114], [8.177, 2.633, 20.79], [5.888, 0.55, 14.734], [2.858, 4.161, 24.862], [9.41, 2.406, 24.505], [0.373, 5.907, 23.105], [4.835, 9.73, 19.9], [8.113, 7.661, 24.879], [6.744, 4.161, 23.404], [0.055, 4.157, 24.923], [6.338, 8.189, 14.971], [2.906, 2.408, 22.905], [6.63, 5.987, 19.218], [2.859, 7.662, 24.856], [7.282, 0.662, 21.178], [8.299, 9.299, 20.812], [9.287, 7.334, 20.547], [9.407, 5.906, 24.504], [6.882, 7.764, 21.218], [8.112, 4.159, 24.878], [8.162, 9.418, 22.923], [0.451, 7.696, 19.505], [0.059, 0.657, 24.926], [5.678, 0.691, 17.448], [6.748, 0.661, 23.408], [4.937, 3.308, 17.136], [5.632, 2.41, 23.115], [6.743, 7.661, 23.405], [4.042, 4.32, 20.071], [7.221, 9.516, 19.165], [0.506, 0.09, 17.488], [5.962, 0.767, 19.335], [9.11, 4.315, 20.156], [5.329, 3.585, 14.444], [1.359, 6.052, 14.684], [8.379, 0.975, 16.722], [1.932, 2.984, 17.133], [6.145, 4.562, 17.922], [0.412, 6.583, 13.263], [7.472, 0.859, 13.266], [7.607, 2.653, 13.636], [4.092, 6.443, 14.683], [7.315, 5.298, 14.433], [9.528, 7.413, 14.051], [4.065, 4.72, 15.644], [8.521, 8.811, 16.67], [8.327, 10.288, 14.494], [1.332, 6.601, 16.575], [2.978, 1.101, 16.944], [2.042, 9.321, 19.021], [4.6, 10.187, 13.31], [4.624, 7.688, 15.878], [1.767, 4.134, 21.352], [1.954, 2.33, 19.002], [1.679, 6.157, 19.3], [0.766, 0.637, 19.391], [3.025, 7.7, 17.009], [5.641, 8.447, 17.38], [2.947, 3.062, 15.481], [1.008, 2.528, 13.473], [9.873, 9.988, 15.864], [9.62, 1.794, 19.51], [6.393, 2.888, 10.236], [7.608, 7.145, 13.872], [0.187, 3.004, 16.945]]}, "structure_after_r2SCAN": {"cell_angstrom": [10.5, 10.5, 30.0], "elements": "O O O Si O Si O Si O O O Si Si O Si O Si O O Si O O O Si Si O O O Si Si O Si O Si O Si O Si O Si O O Si O Si O O O O Si O O O O O O O O O O Si O Si O Si O O O O O Si O Hf Hf O Hf O O O O O O Hf O Hf Hf O Hf O Hf O O O O O Hf Hf Hf O O Hf O Hf O O O O Hf Hf O O O Hf O O O Hf O O Hf O O O Hf O O O O O O Hf O Hf O O O Hf O O Hf O O Hf O O O Ti O O O O Ti Ti Ti Ti O O O O Sn O O Sn O O Sn Ti O O O Sn O O O O Sn O O Sn O", "tags": "111010011010001111101001000000111001010101100100101101010011110010001110222112122122121111221112111212121121212122121122212221212111212212121221111111111111111111111111111111111111", "positions_angstrom": [[2.915, 5.67, 9.826], [4.266, 3.362, 11.078], [4.635, 0.877, 9.762], [3.048, 6.274, 8.304], [5.772, 5.485, 9.489], [3.704, 4.766, 5.839], [3.866, 1.414, 7.35], [5.228, 2.098, 10.718], [10.064, 9.812, 9.805], [5.513, 8.206, 5.224], [6.61, 4.847, 11.949], [8.765, 9.824, 6.157], [5.03, 0.634, 8.166], [2.208, 0.648, 5.401], [2.081, 9.323, 11.516], [5.76, 1.362, 12.08], [5.595, 6.993, 8.871], [6.37, 9.39, 12.491], [8.691, 1.586, 9.588], [8.962, 6.721, 6.348], [1.497, 0.27, 12.082], [8.94, 5.704, 7.628], [10.147, 10.12, 5.313], [1.773, 1.133, 13.427], [7.987, 1.631, 8.144], [7.657, 6.452, 5.378], [0.04, 3.918, 8.785], [5.44, 9.821, 7.275], [5.764, 9.775, 5.668], [8.961, 4.293, 8.425], [1.254, 8.049, 12.106], [6.94, 8.674, 11.132], [0.85, 1.319, 8.967], [3.611, 1.467, 5.749], [2.461, 5.691, 5.236], [6.86, 4.321, 13.466], [8.666, 0.412, 7.347], [0.752, 3.77, 12.402], [1.766, 6.825, 7.483], [0.917, 10.213, 8.982], [6.324, 6.992, 7.422], [8.251, 4.658, 9.824], [2.989, 4.237, 10.599], [6.371, 1.542, 8.217], [6.106, 6.777, 5.816], [8.833, 0.668, 11.96], [8.414, 3.063, 7.495], [5.112, 5.533, 5.413], [2.042, 9.478, 9.884], [1.471, 6.856, 5.874], [5.97, 7.966, 10.078], [7.563, 9.814, 10.179], [4.819, 0.511, 5.073], [2.184, 4.443, 11.99], [8.879, 8.308, 6.753], [0.791, 8.961, 16.579], [3.632, 4.993, 7.46], [3.628, 3.132, 5.427], [3.619, 9.228, 11.977], [0.197, 2.932, 11.125], [8.872, 0.212, 10.413], [7.955, 7.587, 11.794], [1.202, 9.896, 5.819], [1.726, 8.403, 5.34], [6.746, 4.53, 10.375], [1.096, 9.805, 7.424], [4.09, 7.516, 8.503], [7.354, 10.024, 5.34], [10.414, 5.07, 12.878], [2.326, 3.183, 9.599], [0.781, 2.778, 9.614], [10.402, 6.494, 5.606], [4.282, 10.117, 24.026], [9.539, 10.112, 24.038], [5.428, 1.364, 24.46], [3.15, 9.897, 20.34], [2.531, 5.1, 16.792], [0.502, 3.112, 22.641], [5.301, 6.259, 16.648], [5.754, 6.616, 22.641], [5.425, 4.867, 24.455], [4.236, 8.088, 20.165], [4.278, 6.614, 24.025], [8.284, 3.112, 22.455], [5.844, 8.552, 19.051], [1.62, 1.364, 22.923], [4.049, 9.637, 14.943], [7.037, 10.218, 16.234], [10.22, 6.947, 17.715], [8.152, 6.451, 20.255], [0.505, 10.114, 22.642], [8.28, 6.616, 22.454], [1.992, 1.302, 20.698], [7.018, 4.835, 20.915], [7.147, 3.091, 18.688], [1.614, 8.363, 22.919], [4.75, 2.181, 15.534], [3.173, 3.39, 20.225], [10.162, 10.327, 19.491], [2.988, 1.369, 24.398], [8.956, 3.216, 17.284], [0.182, 8.358, 24.453], [2.95, 6.484, 20.244], [5.424, 8.364, 24.456], [3.394, 1.333, 13.624], [4.797, 2.338, 19.86], [8.243, 1.364, 24.416], [2.517, 10.066, 16.384], [4.279, 3.114, 24.028], [7.721, 4.752, 16.83], [3.027, 6.61, 22.436], [1.694, 8.416, 20.772], [1.616, 4.862, 22.92], [3.033, 10.125, 22.438], [1.249, 0.186, 14.676], [5.76, 10.117, 22.646], [8.262, 3.32, 20.351], [6.042, 0.835, 14.538], [2.985, 4.865, 24.394], [9.536, 3.11, 24.037], [0.5, 6.611, 22.637], [4.887, 10.374, 19.549], [8.239, 8.365, 24.411], [6.87, 4.865, 22.937], [0.181, 4.861, 24.455], [6.621, 8.469, 14.98], [3.032, 3.112, 22.437], [6.727, 6.633, 18.837], [2.985, 8.366, 24.388], [7.375, 1.341, 20.741], [8.396, 9.978, 20.354], [9.417, 8.077, 20.169], [9.534, 6.61, 24.036], [7.021, 8.452, 20.802], [8.238, 4.863, 24.411], [8.288, 10.122, 22.455], [0.437, 8.4, 18.909], [0.186, 1.361, 24.458], [5.801, 1.216, 17.152], [6.874, 1.365, 22.94], [5.058, 3.758, 16.827], [5.759, 3.114, 22.647], [6.869, 8.365, 22.938], [4.13, 5.036, 19.632], [7.228, 10.171, 18.772], [0.745, 1.13, 16.978], [6.038, 1.395, 18.992], [9.232, 4.954, 19.687], [5.467, 3.889, 14.242], [1.543, 6.537, 14.717], [8.499, 1.556, 16.447], [1.941, 3.274, 16.637], [6.212, 5.023, 17.671], [0.518, 6.817, 13.296], [7.59, 1.135, 13.201], [7.761, 2.932, 13.474], [4.364, 6.756, 14.317], [7.499, 5.584, 14.232], [9.677, 7.691, 14.116], [4.126, 5.112, 15.364], [8.693, 9.404, 16.834], [8.453, 10.538, 14.44], [1.429, 6.824, 16.686], [3.177, 1.487, 16.534], [2.16, 10.048, 18.577], [4.718, 10.353, 13.121], [4.778, 7.976, 15.605], [1.841, 4.86, 20.863], [2.086, 2.931, 18.569], [2.01, 7.074, 18.662], [0.865, 1.319, 18.955], [3.165, 8.047, 16.592], [5.616, 8.966, 17.14], [3.057, 3.452, 15.071], [0.971, 2.548, 13.485], [9.979, 10.49, 15.831], [9.716, 2.472, 19.104], [6.474, 2.952, 10.161], [7.77, 7.459, 13.752], [0.215, 3.712, 16.465]]}, "run_times": ["melt and quench of 2 cells with the learned potential PET-MAD, 64 runs (180 atoms): 2,502 to 6,397 s each on 4 vCPUs (AMD EPYC, Intel Xeon).", "r²SCAN relaxation, 127 runs (180 atoms): 124 to 801 s each on 16 vCPUs (AMD EPYC, Intel Xeon).", "HSE06 single point, 4 runs (180 atoms): 538 to 1,555 s each on 16 vCPUs (AMD EPYC, Intel Xeon)."]}